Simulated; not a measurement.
{"formula": "BaB6", "space_group": "Pm-3m", "property": "relaxed structure and ground state", "method": {"name": "LAK", "program": "VASP 6.6.1", "in_general": "The crystal is relaxed with density functional theory in VASP, a plane-wave PAW code, using LAK, a meta-GGA functional, with spin. DFT starts from a learned potential's guess (PET-MAD or PET-OMat) where that lies near the starting structure, and from the starting structure too where the guess goes far. A few collinear magnetic orders are tried wherever a moment survives, and the relaxation keeps the starting symmetry unless such an order lowers it. All this is at 0 K, for perfectly ordered crystals, without zero-point energy, spin–orbit coupling, a Hubbard U or long-range dispersion forces. VASP gives the energies, forces and stresses, and our own optimiser moves the atoms and the cell, with the stress corrected for the finite cutoff."}, "values": {"volume_Å3_per_atom": 11.29, "density_g_per_cm3": 4.25, "formation_energy_eV_per_atom": -0.48, "band_gap_eV": 0.32, "least_direct_gap_eV": 0.32, "magnetic_order": "none"}, "structure": {"cell": {"a": 4.291}, "sites": [["Ba", "1a", 0, 0, 0], ["B", "6f", 0.2064, 0.5, 0.5]], "relaxed_in": "LAK", "starting_structure": "a measured one from the Crystallography Open Database", "before_relaxation": {"space_group": "Pm-3m", "cell": {"a": 4.268}, "sites": [["Ba", "1a", 0, 0, 0], ["B", "6f", 0.207, 0.5, 0.5]]}}, "measured": ["Measured at an unlisted temperature: a = 4.268 Å (Comptes Rendus Hebdomadaires des Seances de l'Academie des Sciences 234, 2621, 1952; COD 1009052). The relaxed volume is 1.6% larger. In the measured cell, the relaxed fractional coordinates put every atom within 0.01 Å of its measured place."], "notes_on_the_results": {"notes": ["Relaxed BaB₆: space group Pm-3m, 7 atoms in the primitive cell, 11.29 Å³ per atom, 4.25 g/cm³", "Neighbours: Ba has 24 B at 3.16 Å. B has 5 B (1 at 1.77 and 4 at 1.78 Å) and 4 Ba at 3.16 Å.", "Formation energy: −0.480 eV per atom, from bcc Ba (space group Im-3m) and α-rhombohedral B (space group R-3m).", "Magnetism: no moments survive from a start with parallel spins.", "Band gap (LAK): 0.32 eV, direct, at X."]}, "run_times": {"this_calculation": ["VASP, LAK single point, 2 runs (7 atoms): 22 s (54 k-points, spin-polarised, light settings) and 26 s (256 k-points) on 4 vCPUs (AMD EPYC).", "The learned potential PET-OMat, finite-difference Hessian to precondition DFT's relaxation (7 atoms): 9 s on 4 vCPUs (Intel Xeon).", "VASP, LAK relaxation (7 atoms, 128 k-points, 3 steps): 43 s on 4 vCPUs (AMD EPYC).", "VASP, LAK single point with band energies (7 atoms, 256 k-points, bands at 88 k-points): 83 s on 4 vCPUs (AMD EPYC).", "Together these used 12 vCPU-minutes."]}}